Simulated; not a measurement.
{"formula": "CuSeO3", "space_group": "P-1", "property": "altermagnetism and spin splitting", "method": {"name": "r²SCAN+U (U = 3 eV on Cu)", "program": "dft", "known_error": "Its classing of a given order agreed with a second analysis for all 137 antiferromagnets in our tests, so it is as sure as the calculated order and structure."}, "notes": ["These values belong to the calculated collinear order, which may well not be the real one, and another order would have others.", "The remaining notes are on the crystal's structure and ground state.", "In our tests on ten oxides and oxychlorides of divalent Cu, the gap in r²SCAN with a U missed measured ones by 0.4 eV on average, and was from 1.0 too narrow to 0.4 too wide.", "r²SCAN+U can choose the wrong magnetic order, or give one to a crystal that really has none."], "values": {"is_altermagnet": false, "largest_spin_moment_within_a_sphere_μB": 0.72}, "measured": ["Measured on SeCuO3 (monoclinic, P21/c): ordered moment 0.73 μB (for Cu, 1.5 K, neutron diffraction).", "Measured on CuSeO3 (P21/c): ordered moment 0.73 μB (for Cu, the larger of two copper sites' moments, at 1.5 K, by neutron diffraction, on a powder and a single crystal)."], "structure": {"cell": {"a": 4.727, "b": 8.826, "c": 10.677, "alpha": 65.92, "beta": 88.41, "gamma": 88.73}, "sites": [["Cu", "1a", 0, 0, 0], ["Cu", "1b", 0, 0, 0.5], ["Cu", "2i", 0.033, 0.6463, 0.3379], ["Cu", "2i", 0.4729, 0.9877, 0.2559], ["Se", "2i", 0.0238, 0.7569, 0.8331], ["Se", "2i", 0.421, 0.302, 0.8762], ["Se", "2i", 0.4532, 0.2715, 0.4756], ["O", "2i", 0.0639, 0.1923, 0.3318], ["O", "2i", 0.1221, 0.0708, 0.1457], ["O", "2i", 0.2046, 0.3996, 0.4933], ["O", "2i", 0.2265, 0.7039, 0.1585], ["O", "2i", 0.2847, 0.4381, 0.7263], ["O", "2i", 0.2982, 0.0795, 0.5744], ["O", "2i", 0.314, 0.7743, 0.3873], ["O", "2i", 0.3116, 0.1148, 0.8767], ["O", "2i", 0.3715, 0.7941, 0.8324]], "relaxed_in": "r²SCAN+U (U = 3 eV on Cu)", "starting_structure": "a measured one from the Crystallography Open Database"}, "ground_state": {"method": "r²SCAN+U", "program": "dft", "energy_above_hull_meV_per_atom": 0, "magnetic_order": "antiferromagnetic"}, "notes_on_the_results": {"notes": ["In the calculated order, spins are opposed in all of the Cu3–Cu3 pairs at 3.38 Å and in all of the Cu2–Cu4 pairs at 3.42 Å. An element's sites are numbered as they come in the structure. The real crystal's pattern can be another.", "It isn't an altermagnet, since a translation takes one spin's atoms to the other's, which makes the two spins' bands the same at every k-point. None of the orders that were searched is one."]}}